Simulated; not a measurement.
{"material": "amorphous Al₃₇Ca₃₂B₃₁ oxynitride with 7% N", "family": "silicate glasses and oxynitrides", "design": {"base": "Al", "second": "B", "second_percent": 31, "third": "Ca", "third_percent": 32, "fourth": null, "fourth_percent": 0, "nitrogen": 7}, "nominal_atomic_percent": {"Al": 16.12, "B": 13.51, "Ca": 13.95, "N": 3.95, "O": 52.47}, "method": "One cell of this glass, which learned potentials quenched from the melt and DFT then relaxed. One cell's values scatter about the glass's. Springs kept the hot anions from pairing. So fast a quench leaves more disorder than a real glass has, and the composition may really crystallise or unmix. VASP then calculated the cells in r²SCAN+rVV10 at one k-point, without spin. A cell counts as relaxed if no force is over 0.15 eV/Å. A learned potential proposes how the ions follow a strain or a field, and directions in which it slides are pinned. That can leave one cell's modulus a fifth too high. The moduli are Voigt's averages, an upper bound. Neighbours are counted within 1.32 times the cation's usual distance to its three nearest anions, and their means are over the cations. The mean bond length averages each kind of bond's median. The formation energy is from the elements' crystals and molecules, whose runs had their own cutoff and k-meshes, with no correction. The electrons' responses are plain r²SCAN's. The spectrum is of independent electrons on a finer mesh, with the empty bands raised by HSE06's shift. Tauc's line is fitted where α is 30,000 to 200,000 per cm, and no gap is given where it ends well below the cells' lowest transitions. The index is at 633 nm, from ε∞ in a finite field, with that spectrum's dispersion.", "check_against_measurements": {"summary": "Against measurements on dense films and bulk glasses of oxides and oxynitrides, this method's mean error, and its root-mean-square error in a change, were: density 1% low and 5% (45 cases); Young's modulus 18% low and 21% (29 cases); index 1% high and 3% (34 cases); dielectric constant κ 3% low and 37% (76 cases); Tauc gap 13% low and 23% (31 cases, and 1 with no value). Over amorphous materials of all sorts, they were 1% high and 2% for 50 bond lengths, and 1% high and 13% for 53 coordination numbers. No formation energy or thermal conductivity was compared.", "properties": {"density": {"bar": "met", "least_change_taken_as_resolved": "12%"}, "Young's modulus": {"bar": "missed, with an error in a change of 21% (23% among films), against a bar of 11% and 64% for predicting no change", "least_change_taken_as_resolved": "26%"}, "refractive index": {"bar": "missed, with an error in a change of 4.1% among films, against a bar of 3.5% and 19% for predicting no change", "least_change_taken_as_resolved": "7%"}, "dielectric constant κ": {"bar": "missed, with an error in a change of 37% (45% among films), against a bar of 15% and 90% for predicting no change", "least_change_taken_as_resolved": "57%"}, "Tauc gap": {"bar": "missed, with an error in a change of 23%, against a bar of 9% and 39% for predicting no change", "least_change_taken_as_resolved": "26%"}, "mean bond length": {"bar": "missed, with an error in a change of 2.7% among films, against a bar of 2% and 22% for predicting no change", "least_change_taken_as_resolved": "4%"}, "mean coordination number": {"bar": "missed, with an error in a change of 13% (15% among films), against a bar of 10% and 69% for predicting no change", "least_change_taken_as_resolved": "17%"}}}, "atoms_in_the_cell": {"Al": 17, "B": 13, "Ca": 14, "N": 4, "O": 53}, "density_g_per_cm3": 2.834, "youngs_modulus_gpa": 96.152, "mean_coordination": 4.682, "mean_bond_length_angstrom": 1.997, "formation_energy_ev_per_atom": -2.972, "static_dielectric_constant": 9.245, "refractive_index": 1.691, "tauc_gap_ev": 5.819, "bulk_modulus_gpa": 84.304, "shear_modulus_gpa": 36.702, "electronic_dielectric_constant": 2.807, "hse06_gap_between_levels_at_gamma_ev": 5.229, "failures": [], "structure_from_the_learned_potential": {"cubic_cell_side_angstrom": 10.664, "positions_angstrom": {"Al": [[7.479, 1.253, 4.151], [6.055, 9.68, 2.781], [8.568, 1.852, 7.431], [0.407, 4.127, 3.856], [0.743, 2.09, 6.298], [4.792, 5.059, 8.761], [2.331, 10.514, 4.363], [5.274, 0.917, 0.459], [6.809, 8.708, 10.339], [0.32, 7.775, 7.458], [0.902, 2.11, 8.929], [5.164, 10.257, 5.574], [3.955, 7.872, 4.414], [1.183, 9.777, 9.656], [7.965, 1.07, 10.535], [6.825, 10.204, 7.906], [6.46, 3.411, 1.988]], "B": [[9.088, 6.693, 5.653], [1.951, 7.874, 0.231], [3.044, 5.048, 4.406], [9.602, 7.928, 9.341], [7.061, 4.152, 7.522], [2.77, 6.401, 7.667], [4.234, 3.526, 0.493], [8.789, 10.13, 2.16], [0.037, 8.493, 1.698], [9.82, 3.516, 10.365], [2.991, 1.116, 10.344], [1.045, 10.134, 6.655], [2.678, 3.87, 7.7]], "Ca": [[3.205, 9.546, 1.682], [3.872, 9.117, 8.21], [8.193, 3.971, 4.956], [4.544, 2.462, 6.195], [8.338, 6.74, 2.634], [4.75, 6.193, 1.713], [10.384, 4.762, 7.635], [0.578, 7.316, 4.17], [7.523, 5.718, 10.454], [3.199, 2.348, 2.863], [6.483, 7.352, 6.921], [0.734, 5.246, 1.1], [8.981, 9.76, 5.088], [0.191, 1.178, 1.625]], "N": [[0.992, 8.878, 0.717], [1.567, 0.921, 10.134], [1.922, 2.725, 7.479], [3.774, 2.233, 0.163]], "O": [[6.095, 7.377, 0.477], [2.013, 0.463, 2.798], [9.34, 2.253, 10.408], [8.995, 0.029, 0.871], [2.489, 6.839, 0.921], [8.743, 0.549, 3.193], [6.582, 10.457, 10.582], [0.381, 3.667, 9.66], [6.088, 8.773, 8.71], [10.305, 1.637, 7.656], [8.921, 7.586, 4.643], [4.91, 8.351, 3.003], [8.211, 1.515, 5.74], [10.619, 3.256, 5.324], [6.534, 5.097, 8.45], [1.019, 3.29, 2.435], [4.664, 3.707, 1.828], [7.781, 0.868, 8.65], [5.019, 0.248, 2.07], [2.102, 5.167, 7.703], [6.92, 5.083, 1.898], [3.824, 0.556, 4.94], [1.707, 5.342, 4.166], [4.018, 3.785, 7.903], [10.379, 6.588, 6.211], [6.814, 2.721, 3.559], [8.099, 5.927, 6.157], [5.411, 0.317, 7.135], [3.432, 3.78, 4.668], [8.329, 3.603, 7.782], [4.45, 4.682, 10.418], [10.112, 6.768, 8.773], [8.462, 7.961, 10.058], [2.433, 8.757, 4.187], [4.097, 6.508, 8.033], [3.925, 6.127, 4.281], [2.432, 8.372, 9.697], [7.656, 9.185, 2.27], [10.461, 7.171, 1.958], [3.856, 10.663, 10.257], [0.221, 9.126, 6.272], [10.083, 9.412, 2.557], [9.654, 5.087, 3.592], [1.742, 10.21, 7.791], [6.672, 2.182, 0.662], [6.371, 3.742, 6.466], [4.758, 8.554, 5.827], [7.687, 9.256, 6.741], [9.356, 4.622, 0.296], [6.436, 10.478, 4.365], [10.377, 9.003, 8.882], [1.15, 0.472, 5.614], [2.065, 7.466, 7.265]]}}, "structure_relaxed_by_dft": {"cubic_cell_side_angstrom": 10.655, "positions_angstrom": {"Al": [[7.48, 1.251, 4.147], [6.05, 9.668, 2.771], [8.568, 1.849, 7.427], [0.404, 4.125, 3.86], [0.744, 2.09, 6.298], [4.797, 5.072, 8.757], [2.318, 10.5, 4.352], [5.261, 0.913, 0.454], [6.802, 8.704, 10.328], [0.319, 7.767, 7.445], [0.892, 2.109, 8.929], [5.158, 10.255, 5.559], [3.953, 7.857, 4.416], [1.188, 9.765, 9.639], [7.953, 1.067, 10.525], [6.823, 10.202, 7.886], [6.455, 3.413, 1.981]], "B": [[9.074, 6.677, 5.651], [1.955, 7.856, 0.222], [3.037, 5.038, 4.407], [9.588, 7.918, 9.335], [7.063, 4.153, 7.516], [2.773, 6.412, 7.659], [4.234, 3.524, 0.498], [8.788, 10.111, 2.153], [0.038, 8.474, 1.69], [9.804, 3.521, 10.365], [2.979, 1.123, 10.327], [1.036, 10.127, 6.649], [2.674, 3.878, 7.707]], "Ca": [[3.199, 9.53, 1.679], [3.876, 9.128, 8.207], [8.174, 3.967, 4.944], [4.532, 2.464, 6.2], [8.334, 6.725, 2.631], [4.754, 6.189, 1.714], [10.376, 4.759, 7.62], [0.571, 7.32, 4.168], [7.522, 5.721, 10.438], [3.202, 2.327, 2.855], [6.478, 7.349, 6.919], [0.752, 5.234, 1.111], [8.963, 9.74, 5.064], [0.184, 1.178, 1.628]], "N": [[0.991, 8.852, 0.707], [1.555, 0.912, 10.129], [1.91, 2.74, 7.484], [3.744, 2.24, 0.184]], "O": [[6.076, 7.37, 0.46], [2.002, 0.451, 2.783], [9.322, 2.255, 10.41], [8.995, 0.02, 0.86], [2.505, 6.83, 0.927], [8.74, 0.551, 3.181], [6.582, 10.446, 10.591], [0.376, 3.669, 9.657], [6.089, 8.781, 8.698], [10.3, 1.623, 7.653], [8.902, 7.57, 4.639], [4.909, 8.333, 3.006], [8.21, 1.515, 5.736], [10.606, 3.268, 5.335], [6.537, 5.109, 8.436], [1.017, 3.28, 2.442], [4.662, 3.708, 1.838], [7.771, 0.868, 8.644], [5.004, 0.245, 2.069], [2.096, 5.18, 7.723], [6.918, 5.084, 1.887], [3.814, 0.553, 4.924], [1.701, 5.347, 4.146], [4.019, 3.797, 7.902], [10.37, 6.579, 6.205], [6.824, 2.718, 3.544], [8.085, 5.909, 6.163], [5.417, 0.329, 7.116], [3.409, 3.761, 4.665], [8.332, 3.599, 7.782], [4.466, 4.678, 10.41], [10.089, 6.752, 8.763], [8.45, 7.965, 10.057], [2.432, 8.743, 4.178], [4.104, 6.517, 8.012], [3.926, 6.113, 4.304], [2.444, 8.361, 9.686], [7.652, 9.166, 2.27], [10.458, 7.15, 1.959], [3.865, 0.008, 10.226], [0.207, 9.122, 6.259], [10.081, 9.392, 2.561], [9.639, 5.085, 3.6], [1.742, 10.198, 7.78], [6.654, 2.186, 0.653], [6.367, 3.727, 6.466], [4.753, 8.556, 5.824], [7.687, 9.243, 6.729], [9.346, 4.629, 0.314], [6.431, 10.474, 4.353], [10.378, 8.983, 8.869], [1.152, 0.476, 5.604], [2.068, 7.475, 7.241]]}}, "run_times": ["melt and quench on the learned potential PET-MAD-S 1.6 (with VASP's single points, to correct its pressure), 6 runs (101 atoms): 6,903 to 7,163 s each on 4 vCPUs (AMD EPYC).", "r²SCAN+rVV10 relaxation in VASP, 6 runs (101 atoms): 232 to 1,323 s each on 16 vCPUs (AMD EPYC).", "r²SCAN response to a field in VASP, 4 runs (101 atoms): 844 to 3,152 s each on 16 vCPUs (AMD EPYC, Intel Xeon).", "r²SCAN+rVV10 force constants in VASP, 4 runs (101 atoms): 573 to 686 s each on 16 vCPUs (AMD EPYC).", "r²SCAN+rVV10 elastic constants in VASP, 6 runs (101 atoms): 459 to 1,185 s each on 16 vCPUs (AMD EPYC, Intel Xeon).", "HSE06 levels in VASP, 4 runs (101 atoms): 114 to 214 s each on 16 vCPUs (AMD EPYC, Intel Xeon).", "r²SCAN optical spectrum in VASP, 4 runs (101 atoms): 539 to 827 s each on 16 vCPUs (AMD EPYC, Intel Xeon)."]}